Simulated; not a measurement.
{"formula": "AgCrSnSe4", "space_group": "Imma", "property": "orbital make-up of the electronic states", "method": {"name": "r²SCAN, with Löwdin's projections of the states", "program": "our DFT code", "known_error": "In our tests on 61 crystals, our DFT code and VASP agreed within 0.05 eV on a centre and 1 point on a share nine times in ten, but another choice of orbitals often changes a share by 10 to 60% of itself, and typically moves a centre by 0.1 eV, or by 0.3 for an early metal's d and 0.7 for a metal's p."}, "notes": ["Our DFT code projects the states on free atoms' orbitals, made orthogonal by Löwdin's method, and our own script averages over energy, so counts and shares are approximate.", "A shell's centre is the mean energy of the middle 80% of its filled states, over all its element's atoms, and its marks are the means around their 10% and 90% points. Its count includes its share of the bonds, so a formally empty shell has one too.", "Energies are from the valence-band top, and states are counted down to −12 eV, or −17 for Cr 3d, Sn 5s, Sn 5p and Se 4p. A shell may have gaps between its marks, so its centre is a mean and needn't be a level. Weight in a distant band can pull a mark far out, and the centre too.", "The shares of the highest filled and the lowest empty state are means over any states that are degenerate with them. Those within 0.3 eV can differ, since a flatter band nearby can outweigh that state.", "The rest of the states lies in shells that aren't named, such as most elements' outer s, or in no orbital, as between the atoms. Most metals' empty p shells aren't projected on, so their neighbours' counts and shares take in part of that weight.", "These states are calculated without spin–orbit coupling, which would split Se 4p and Sn 5p.", "The remaining notes are on the crystal's structure and ground state.", "r²SCAN can choose the wrong magnetic order, or give one to a crystal that really has none."], "caution": "The crystal's structure or ground state is in some doubt; see the notes after the results.", "values": {"filled_shells": {"Ag 4d": {"electrons_per_atom": 9.8, "centre_eV": -3.42, "lower_mark_eV": -4.5, "upper_mark_eV": -1.6}, "Cr 3d": {"electrons_per_atom": 4.7, "centre_eV": -2.16, "lower_mark_eV": -4.5, "upper_mark_eV": -1.1}, "Sn 5s": {"electrons_per_atom": 1.3, "centre_eV": -7.71, "lower_mark_eV": -13.4, "upper_mark_eV": -4.4}, "Sn 5p": {"electrons_per_atom": 2.0, "centre_eV": null, "lower_mark_eV": null, "upper_mark_eV": -1.9}, "Se 4p": {"electrons_per_atom": 4.6, "centre_eV": -2.74, "lower_mark_eV": -5.2, "upper_mark_eV": -0.6}}, "shares_within_0.3_eV_of_the_valence_band_top_percent": {"Se 4p": 78, "Ag 4d": 14, "Cr 3d": 4, "Sn 5p": 1, "the rest": 3}, "shares_within_0.3_eV_of_the_conduction_band_bottom_percent": {"Se 4p": 45, "Sn 5s": 24, "Cr 3d": 18, "Ag 4d": 4, "Sn 5p": 2, "the rest": 8}, "shares_of_the_highest_filled_state_percent": {"Se 4p": 82, "Ag 4d": 14, "Sn 5p": 2, "the rest": 3}, "shares_of_the_lowest_empty_state_percent": {"Se 4p": 40, "Sn 5s": 21, "Cr 3d": 21, "Ag 4d": 4, "Sn 5p": 2, "the rest": 13}}, "structure": {"cell": {"a": 7.699, "b": 7.929, "c": 10.952}, "sites": [["Ag", "4e", 0, 0.25, 0.641], ["Cr", "4c", 0.25, 0.25, 0.25], ["Sn", "4a", 0, 0, 0], ["Se", "8h", 0, 0.0345, 0.2451], ["Se", "8i", 0.2421, 0.25, 0.0158]], "relaxed_in": "r²SCAN", "starting_structure": "a calculated one from the Materials Project"}, "ground_state": {"method": "r²SCAN", "program": "our DFT code", "energy_above_hull_meV_per_atom": 0, "magnetic_order": "antiferromagnetic"}, "notes_on_the_results": {"notes": ["Part of Sn 5p lies far down, among the s bands, which pull its lower mark down to −13.2 eV, and can pull its centre too, which comes out at −5.53 eV, so neither is given as a value.", "The remaining notes are on the crystal's structure and ground state.", "The ground state's band edges weren't searched for again with spin–orbit coupling, so its gap with that may be too wide.", "Without a U, the gap in r²SCAN of a compound with moments on an open d shell can be several times too narrow."]}, "run_times": {"this_property": ["Our DFT code, r²SCAN single point with density of states (28 atoms, 48 k-points, 280-point k-mesh for the density of states, spin-polarised): 2.9 min on 16 vCPUs (AMD EPYC)."]}}